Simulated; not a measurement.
{"material": "amorphous Zr₀.₆Mg₀.₄O₁.₆ on GaN", "family": "amorphous insulators on GaN and silicon carbide", "design": {"channel": "GaN", "host": "Zr", "guest": "Mg", "share": 0.4, "nitrogen": 0}, "what": "one periodic stack of amorphous Zr₀.₆Mg₀.₄O₁.₆ and GaN(0001), with two interfaces", "formula": "Ga120Mg18Zr27H18N120O81", "method": "Quenched from the melt with the learned potential PET-MAD, and partly relaxed in r²SCAN with the channel's inner planes held. The barriers use this stack's line-up, HSE06 edges for the channel, and dielectric-dependent PBE0 edges for the vibrating glass. The channel is two mirrored halves, whose backs are capped with hydrogen and face each other across a gap.", "check_against_measurements": {"summary": "Barriers for holes were compared with 18 photoemission values from three groups, mostly of simple oxides on GaN. A change of insulator within one group's values was 0.63 eV off, against 1.03 eV for predicting no change, but among the metal oxides alone it was hardly better than predicting no change. Barriers for electrons failed the same check (1.6 eV off, no better than no change), and oxynitrides, the interface's own dipole and the other properties are unchecked.", "properties": {"barrier for holes": {"bar": "missed, with an error in a change of 0.63 eV, where 0.5 was allowed and predicting no change gives 1.03", "least_change_taken_as_resolved": "0.65 eV"}}, "failed": {"barrier for electrons": "an error in a change of 1.63 eV, against a bar of 0.50 and 1.60 for predicting no change"}}, "known_limit": "Against 12 measured cases on GaN and SiC, ten of this method's conduction edges were within about 0.8 eV, as often high as low. MgO's was about 3 eV too low, and that of an oxide of Al and Ti 1.5 eV too high. So a change in the barrier for electrons between insulators was no better than predicting none.", "caveats": ["By our own rule, a cell is partly crystallised if its cations' strongest Bragg peak is over half a perfect crystal's. Glassy ones have 0.15 to 0.4 of it, and some lie between.", "The hybrid's gaps of these glasses can miss those of real films by about 2 eV either way. Silica's is 9.9 eV against a measured 8.9 (Afanas'ev and Stesmans, 2000), and MgO's barriers on GaN are 2.3 eV for holes and 0.1 for electrons, against a measured 1.2 and 2.8 (Supardan and colleagues, 2019)."], "against_photoemission": "This very pair wasn't compared. In the check's ZrO₂ on GaN, the insulator's conduction edge over the channel's valence edge is 0.32 eV below one group's measured value, and the barrier for holes is 0.75 eV above one group's measured value. This design may miss by another amount.", "quench_ps": 13.8, "partly_crystallised": false, "strongest_bragg_peak_of_the_cations": 0.308, "barriers_ev": {"electrons": 1.658, "holes": 1.191}, "r2scan_gap_at_one_k_point_ev": 1.92, "largest_force_left_ev_angstrom": 0.1, "structure_from_learned_potential": {"lattice_angstrom": [[9.567, 5.524, 0.0], [-9.567, 5.524, 0.0], [0.0, 0.0, 46.488]], "sites_fractional": [["Ga", 0.0005, 0.5025, 0.6048], ["Ga", 0.1704, 0.8393, 0.6044], ["Ga", 0.0069, 0.0093, 0.6046], ["Ga", 0.17, 0.3398, 0.6043], ["Ga", 0.3368, 0.6717, 0.6033], ["Ga", 0.3338, 0.1673, 0.6006], ["Ga", 0.5039, 0.5077, 0.6012], ["Ga", 0.6722, 0.8407, 0.6033], ["Ga", 0.5037, 0.0052, 0.6047], ["Ga", 0.6674, 0.3383, 0.6043], ["Ga", 0.8395, 0.6746, 0.6043], ["Ga", 0.8359, 0.1737, 0.6041], ["N", 0.1683, 0.6706, 0.5906], ["N", 0.3374, 0.0012, 0.5893], ["N", 0.1689, 0.1725, 0.5893], ["N", 0.3361, 0.5058, 0.5893], ["N", 0.5045, 0.8385, 0.59], ["N", 0.5019, 0.3382, 0.5894], ["N", 0.6729, 0.6743, 0.5897], ["N", 0.8386, 0.0071, 0.5905], ["N", 0.6685, 0.1719, 0.5904], ["N", 0.8342, 0.5051, 0.5906], ["N", 0.0058, 0.8421, 0.5901], ["N", 0.0011, 0.3376, 0.5897], ["Ga", 0.1665, 0.6669, 0.5483], ["Ga", 0.3338, 0.9991, 0.5475], ["Ga", 0.1661, 0.1673, 0.5476], ["Ga", 0.3329, 0.5004, 0.5475], ["Ga", 0.5005, 0.834, 0.5479], ["Ga", 0.5009, 0.334, 0.5474], ["Ga", 0.6683, 0.6681, 0.5476], ["Ga", 0.8345, 0.0013, 0.5481], ["Ga", 0.6668, 0.1672, 0.5482], ["Ga", 0.8336, 0.5006, 0.5483], ["Ga", 0.0011, 0.8348, 0.5481], ["Ga", 0.0, 0.334, 0.548], ["N", 0.0, 0.5, 0.5339], ["N", 0.1667, 0.8333, 0.5339], ["N", 0.0, 0.0, 0.5339], ["N", 0.1667, 0.3333, 0.5339], ["N", 0.3333, 0.6667, 0.5339], ["N", 0.3333, 0.1667, 0.5339], ["N", 0.5, 0.5, 0.5339], ["N", 0.6667, 0.8333, 0.5339], ["N", 0.5, 0.0, 0.5339], ["N", 0.6667, 0.3333, 0.5339], ["N", 0.8333, 0.6667, 0.5339], ["N", 0.8333, 0.1667, 0.5339], ["Ga", 0.0, 0.5, 0.4918], ["Ga", 0.1667, 0.8333, 0.4918], ["Ga", 0.0, 0.0, 0.4918], ["Ga", 0.1667, 0.3333, 0.4918], ["Ga", 0.3333, 0.6667, 0.4918], ["Ga", 0.3333, 0.1667, 0.4918], ["Ga", 0.5, 0.5, 0.4918], ["Ga", 0.6667, 0.8333, 0.4918], ["Ga", 0.5, 0.0, 0.4918], ["Ga", 0.6667, 0.3333, 0.4918], ["Ga", 0.8333, 0.6667, 0.4918], ["Ga", 0.8333, 0.1667, 0.4918], ["N", 0.1667, 0.6667, 0.478], ["N", 0.3333, 1.0, 0.478], ["N", 0.1667, 0.1667, 0.478], ["N", 0.3333, 0.5, 0.478], ["N", 0.5, 0.8333, 0.478], ["N", 0.5, 0.3333, 0.478], ["N", 0.6667, 0.6667, 0.478], ["N", 0.8333, 1.0, 0.478], ["N", 0.6667, 0.1667, 0.478], ["N", 0.8333, 0.5, 0.478], ["N", 0.0, 0.8333, 0.478], ["N", 1.0, 0.3333, 0.478], ["Ga", 0.1667, 0.6667, 0.4359], ["Ga", 0.3333, 1.0, 0.4359], ["Ga", 0.1667, 0.1667, 0.4359], ["Ga", 0.3333, 0.5, 0.4359], ["Ga", 0.5, 0.8333, 0.4359], ["Ga", 0.5, 0.3333, 0.4359], ["Ga", 0.6667, 0.6667, 0.4359], ["Ga", 0.8333, 1.0, 0.4359], ["Ga", 0.6667, 0.1667, 0.4359], ["Ga", 0.8333, 0.5, 0.4359], ["Ga", 0.0, 0.8333, 0.4359], ["Ga", 1.0, 0.3333, 0.4359], ["N", 0.0, 0.5, 0.4222], ["N", 0.1667, 0.8333, 0.4222], ["N", 0.0, 0.0, 0.4222], ["N", 0.1667, 0.3333, 0.4222], ["N", 0.3333, 0.6667, 0.4222], ["N", 0.3333, 0.1667, 0.4222], ["N", 0.5, 0.5, 0.4222], ["N", 0.6667, 0.8333, 0.4222], ["N", 0.5, 0.0, 0.4222], ["N", 0.6667, 0.3333, 0.4222], ["N", 0.8333, 0.6667, 0.4222], ["N", 0.8333, 0.1667, 0.4222], ["Ga", 0.0, 0.5, 0.3801], ["Ga", 0.1667, 0.8333, 0.3801], ["Ga", 0.0, 0.0, 0.3801], ["Ga", 0.1667, 0.3333, 0.3801], ["Ga", 0.3333, 0.6667, 0.3801], ["Ga", 0.3333, 0.1667, 0.3801], ["Ga", 0.5, 0.5, 0.3801], ["Ga", 0.6667, 0.8333, 0.3801], ["Ga", 0.5, 0.0, 0.3801], ["Ga", 0.6667, 0.3333, 0.3801], ["Ga", 0.8333, 0.6667, 0.3801], ["Ga", 0.8333, 0.1667, 0.3801], ["N", 0.1667, 0.6667, 0.3663], ["N", 0.3333, 1.0, 0.3663], ["N", 0.1667, 0.1667, 0.3663], ["N", 0.3333, 0.5, 0.3663], ["N", 0.5, 0.8333, 0.3663], ["N", 0.5, 0.3333, 0.3663], ["N", 0.6667, 0.6667, 0.3663], ["N", 0.8333, 1.0, 0.3663], ["N", 0.6667, 0.1667, 0.3663], ["N", 0.8333, 0.5, 0.3663], ["N", 0.0, 0.8333, 0.3663], ["N", 1.0, 0.3333, 0.3663], ["H", 0.3333, 1.0, 0.3444], ["H", 0.1667, 0.1667, 0.3444], ["H", 0.3333, 0.5, 0.3444], ["H", 0.5, 0.8333, 0.3444], ["H", 0.6667, 0.6667, 0.3444], ["H", 0.6667, 0.1667, 0.3444], ["H", 0.8333, 0.5, 0.3444], ["H", 0.0, 0.8333, 0.3444], ["H", 1.0, 0.3333, 0.3444], ["Ga", 0.9989, 0.4999, 0.9993], ["Ga", 0.1658, 0.8311, 0.9995], ["Ga", 0.0054, 0.9995, 0.9999], ["Ga", 0.1681, 0.3375, 0.9981], ["Ga", 0.3328, 0.6617, 0.0019], ["Ga", 0.3378, 0.1672, 0.0006], ["Ga", 0.5002, 0.499, 0.0028], ["Ga", 0.6671, 0.8306, 0.0003], ["Ga", 0.5008, 0.9946, 0.0009], ["Ga", 0.6699, 0.3318, 0.002], ["Ga", 0.8338, 0.6682, 0.0018], ["Ga", 0.8321, 0.1622, 0.9999], ["N", 0.1651, 0.6645, 0.0134], ["N", 0.3334, 0.997, 0.0135], ["N", 0.1695, 0.1695, 0.0126], ["N", 0.3322, 0.497, 0.0152], ["N", 0.5009, 0.8292, 0.0144], ["N", 0.5029, 0.3318, 0.0148], ["N", 0.6676, 0.6674, 0.0149], ["N", 0.8362, 0.9981, 0.0129], ["N", 0.6672, 0.1613, 0.0146], ["N", 0.8355, 0.5013, 0.0141], ["N", 0.0021, 0.834, 0.0144], ["N", 0.998, 0.3321, 0.0125], ["Ga", 0.1661, 0.6665, 0.0557], ["Ga", 0.3332, 0.9994, 0.0557], ["Ga", 0.1672, 0.1677, 0.0552], ["Ga", 0.3327, 0.4992, 0.0565], ["Ga", 0.5004, 0.8329, 0.0562], ["Ga", 0.5003, 0.3328, 0.0564], ["Ga", 0.667, 0.6672, 0.0565], ["Ga", 0.8338, 0.9998, 0.0556], ["Ga", 0.6669, 0.1656, 0.0562], ["Ga", 0.8341, 0.5003, 0.0561], ["Ga", 0.0007, 0.8338, 0.0561], ["Ga", 0.0001, 0.3334, 0.0552], ["N", 0.0, 0.5, 0.0696], ["N", 0.1667, 0.8333, 0.0696], ["N", 0.0, 0.0, 0.0696], ["N", 0.1667, 0.3333, 0.0696], ["N", 0.3333, 0.6667, 0.0696], ["N", 0.3333, 0.1667, 0.0696], ["N", 0.5, 0.5, 0.0696], ["N", 0.6667, 0.8333, 0.0696], ["N", 0.5, 0.0, 0.0696], ["N", 0.6667, 0.3333, 0.0696], ["N", 0.8333, 0.6667, 0.0696], ["N", 0.8333, 0.1667, 0.0696], ["Ga", 0.0, 0.5, 0.1117], ["Ga", 0.1667, 0.8333, 0.1117], ["Ga", 0.0, 0.0, 0.1117], ["Ga", 0.1667, 0.3333, 0.1117], ["Ga", 0.3333, 0.6667, 0.1117], ["Ga", 0.3333, 0.1667, 0.1117], ["Ga", 0.5, 0.5, 0.1117], ["Ga", 0.6667, 0.8333, 0.1117], ["Ga", 0.5, 0.0, 0.1117], ["Ga", 0.6667, 0.3333, 0.1117], ["Ga", 0.8333, 0.6667, 0.1117], ["Ga", 0.8333, 0.1667, 0.1117], ["N", 0.1667, 0.6667, 0.1255], ["N", 0.3333, 1.0, 0.1255], ["N", 0.1667, 0.1667, 0.1255], ["N", 0.3333, 0.5, 0.1255], ["N", 0.5, 0.8333, 0.1255], ["N", 0.5, 0.3333, 0.1255], ["N", 0.6667, 0.6667, 0.1255], ["N", 0.8333, 1.0, 0.1255], ["N", 0.6667, 0.1667, 0.1255], ["N", 0.8333, 0.5, 0.1255], ["N", 0.0, 0.8333, 0.1255], ["N", 1.0, 0.3333, 0.1255], ["Ga", 0.1667, 0.6667, 0.1676], ["Ga", 0.3333, 1.0, 0.1676], ["Ga", 0.1667, 0.1667, 0.1676], ["Ga", 0.3333, 0.5, 0.1676], ["Ga", 0.5, 0.8333, 0.1676], ["Ga", 0.5, 0.3333, 0.1676], ["Ga", 0.6667, 0.6667, 0.1676], ["Ga", 0.8333, 1.0, 0.1676], ["Ga", 0.6667, 0.1667, 0.1676], ["Ga", 0.8333, 0.5, 0.1676], ["Ga", 0.0, 0.8333, 0.1676], ["Ga", 1.0, 0.3333, 0.1676], ["N", 0.0, 0.5, 0.1814], ["N", 0.1667, 0.8333, 0.1814], ["N", 0.0, 0.0, 0.1814], ["N", 0.1667, 0.3333, 0.1814], ["N", 0.3333, 0.6667, 0.1814], ["N", 0.3333, 0.1667, 0.1814], ["N", 0.5, 0.5, 0.1814], ["N", 0.6667, 0.8333, 0.1814], ["N", 0.5, 0.0, 0.1814], ["N", 0.6667, 0.3333, 0.1814], ["N", 0.8333, 0.6667, 0.1814], ["N", 0.8333, 0.1667, 0.1814], ["Ga", 0.0, 0.5, 0.2235], ["Ga", 0.1667, 0.8333, 0.2235], ["Ga", 0.0, 0.0, 0.2235], ["Ga", 0.1667, 0.3333, 0.2235], ["Ga", 0.3333, 0.6667, 0.2235], ["Ga", 0.3333, 0.1667, 0.2235], ["Ga", 0.5, 0.5, 0.2235], ["Ga", 0.6667, 0.8333, 0.2235], ["Ga", 0.5, 0.0, 0.2235], ["Ga", 0.6667, 0.3333, 0.2235], ["Ga", 0.8333, 0.6667, 0.2235], ["Ga", 0.8333, 0.1667, 0.2235], ["N", 0.1667, 0.6667, 0.2372], ["N", 0.3333, 1.0, 0.2372], ["N", 0.1667, 0.1667, 0.2372], ["N", 0.3333, 0.5, 0.2372], ["N", 0.5, 0.8333, 0.2372], ["N", 0.5, 0.3333, 0.2372], ["N", 0.6667, 0.6667, 0.2372], ["N", 0.8333, 1.0, 0.2372], ["N", 0.6667, 0.1667, 0.2372], ["N", 0.8333, 0.5, 0.2372], ["N", 0.0, 0.8333, 0.2372], ["N", 1.0, 0.3333, 0.2372], ["H", 0.3333, 1.0, 0.2592], ["H", 0.1667, 0.1667, 0.2592], ["H", 0.3333, 0.5, 0.2592], ["H", 0.5, 0.8333, 0.2592], ["H", 0.6667, 0.6667, 0.2592], ["H", 0.6667, 0.1667, 0.2592], ["H", 0.8333, 0.5, 0.2592], ["H", 0.0, 0.8333, 0.2592], ["H", 1.0, 0.3333, 0.2592], ["O", 0.1446, 0.4297, 0.8537], ["Zr", 0.8322, 0.307, 0.9364], ["Zr", 0.6745, 0.0362, 0.6729], ["O", 0.8841, 0.6985, 0.7428], ["Mg", 0.3389, 0.3462, 0.9396], ["O", 0.2, 0.1753, 0.9156], ["O", 0.5274, 0.4275, 0.8565], ["O", 0.0026, 0.9771, 0.753], ["O", 0.5102, 0.8412, 0.6891], ["O", 0.545, 0.3679, 0.7026], ["O", 0.7921, 0.8082, 0.9104], ["O", 0.2712, 0.4377, 0.9063], ["O", 0.3216, 0.7229, 0.9099], ["Mg", 0.4408, 0.5136, 0.8819], ["Mg", 0.2165, 0.8001, 0.889], ["Zr", 0.7707, 0.3821, 0.8217], ["Zr", 0.8576, 0.8537, 0.6687], ["O", 0.5265, 0.5435, 0.7435], ["Zr", 0.6618, 0.8262, 0.8782], ["Zr", 0.2711, 0.8412, 0.8075], ["O", 0.5555, 0.2848, 0.8059], ["Zr", 0.8573, 0.9831, 0.9352], ["O", 0.171, 0.6691, 0.6875], ["O", 0.6681, 0.8322, 0.9594], ["O", 0.3023, 0.2151, 0.6927], ["O", 0.9656, 0.5008, 0.8089], ["O", 0.7814, 0.5369, 0.9142], ["Mg", 0.5688, 0.1226, 0.7897], ["O", 0.1157, 0.7642, 0.7743], ["O", 0.7022, 0.4309, 0.7521], ["Mg", 0.1731, 0.3201, 0.8236], ["Mg", 0.5135, 0.1525, 0.9442], ["Mg", 0.3943, 0.6012, 0.7698], ["O", 0.8288, 0.173, 0.6446], ["O", 0.8697, 0.7117, 0.6433], ["O", 0.6867, 0.3093, 0.9636], ["O", 0.1847, 0.3731, 0.9595], ["O", 0.2304, 0.7652, 0.8478], ["O", 0.6115, 0.9463, 0.9017], ["Zr", 0.1129, 0.2521, 0.8884], ["Zr", 0.4268, 0.1474, 0.7241], ["Mg", 0.0073, 0.1975, 0.6632], ["O", 0.8281, 0.6741, 0.9621], ["O", 0.139, 0.8264, 0.9599], ["O", 0.4853, 0.685, 0.8573], ["Zr", 0.0759, 0.867, 0.7352], ["Zr", 0.3518, 0.3908, 0.721], ["Mg", 0.0046, 0.6652, 0.6661], ["O", 0.9225, 0.0857, 0.899], ["O", 0.8427, 0.525, 0.6913], ["O", 0.7575, 0.2099, 0.8064], ["O", 0.6953, 0.1961, 0.6953], ["Zr", 0.0513, 0.359, 0.7326], ["O", 0.5099, 0.1854, 0.8629], ["O", 0.5097, 0.9924, 0.6445], ["O", 0.5502, 0.631, 0.7958], ["Zr", 0.5891, 0.8248, 0.8078], ["Zr", 0.7217, 0.5543, 0.7164], ["O", 0.3305, 0.6633, 0.9622], ["O", 0.5121, 0.4179, 0.9132], ["Zr", 0.512, 0.6745, 0.6686], ["O", 0.4826, 0.9438, 0.808], ["O", 0.7577, 0.5439, 0.8011], ["O", 0.259, 0.0234, 0.751], ["O", 0.3983, 0.2799, 0.7533], ["Zr", 0.9738, 0.6775, 0.9317], ["O", 0.5118, 0.5137, 0.6416], ["Mg", 0.8361, 0.9939, 0.7382], ["Zr", 0.5605, 0.4557, 0.7811], ["Zr", 0.6297, 0.3758, 0.885], ["Mg", 0.7514, 0.2723, 0.7361], ["O", 0.3224, 0.9814, 0.6968], ["O", 0.6478, 0.3347, 0.6444], ["O", 0.9982, 0.3526, 0.9088], ["O", 0.8289, 0.0024, 0.6936], ["O", 0.7177, 0.9334, 0.7766], ["O", 0.993, 0.5012, 0.6441], ["Zr", 0.474, 0.3314, 0.6605], ["Zr", 0.202, 0.009, 0.9321], ["O", 0.5335, 0.6724, 0.9125], ["Zr", 0.6518, 0.6082, 0.9346], ["O", 0.1797, 0.8493, 0.6445], ["O", 0.5024, 0.4999, 0.9639], ["O", 0.0242, 0.8701, 0.6929], ["O", 0.9457, 0.4518, 0.7463], ["Mg", 0.8602, 0.1293, 0.789], ["O", 0.0229, 0.3431, 0.6913], ["O", 0.0152, 0.0271, 0.6459], ["O", 0.3367, 0.1607, 0.6401], ["O", 0.8117, 0.4135, 0.8641], ["O", 0.2167, 0.2248, 0.8555], ["O", 0.6565, 0.2259, 0.9117], ["O", 0.28, 0.0337, 0.8142], ["O", 0.2543, 0.4939, 0.7431], ["Mg", 0.5321, 0.0611, 0.8879], ["O", 0.3386, 0.685, 0.8012], ["O", 0.6847, 0.8448, 0.6441], ["O", 0.7278, 0.9114, 0.8402], ["O", 0.3536, 0.1685, 0.9606], ["O", 0.3476, 0.676, 0.6438], ["O", 0.3629, 0.0047, 0.9123], ["O", 0.0738, 0.8471, 0.9064], ["Mg", 0.295, 0.6261, 0.8422], ["O", 0.1538, 0.2388, 0.7367], ["Zr", 0.1885, 0.1541, 0.771], ["Mg", 0.0055, 0.4684, 0.8721], ["Mg", 0.1938, 0.0285, 0.6677], ["Zr", 0.9233, 0.5795, 0.7729], ["O", 0.504, 0.9821, 0.9611], ["Mg", 0.1637, 0.5017, 0.6651], ["Zr", 0.3857, 0.2217, 0.8347], ["O", 0.9914, 0.5012, 0.9574], ["O", 0.0679, 0.6057, 0.9044], ["O", 0.0546, 0.1842, 0.7963], ["O", 0.1638, 0.3465, 0.6428], ["O", 0.6857, 0.6952, 0.6917], ["O", 0.8362, 0.1507, 0.9582], ["Mg", 0.8216, 0.3614, 0.6674], ["Zr", 0.1846, 0.5292, 0.9303], ["O", 0.3396, 0.3333, 0.8027], ["Zr", 0.4827, 0.8161, 0.9363], ["Zr", 0.3275, 0.8346, 0.6711], ["O", 0.3605, 0.5113, 0.688], ["O", 0.0135, 0.9986, 0.9591], ["O", 0.5613, 0.1326, 0.7487], ["O", 0.8742, 0.1849, 0.7474]]}, "structure_after_r2scan": {"lattice_angstrom": [[9.567, 5.524, 0.0], [-9.567, 5.524, 0.0], [0.0, 0.0, 46.488]], "sites_fractional": [["Ga", 0.9984, 0.4985, 0.6042], ["Ga", 0.1711, 0.8367, 0.6042], ["Ga", 0.0069, 0.0061, 0.6043], ["Ga", 0.17, 0.3368, 0.6035], ["Ga", 0.337, 0.6675, 0.6033], ["Ga", 0.3341, 0.1667, 0.6012], ["Ga", 0.5049, 0.5055, 0.6], ["Ga", 0.6726, 0.8373, 0.603], ["Ga", 0.5043, 0.0025, 0.6045], ["Ga", 0.6633, 0.336, 0.6046], ["Ga", 0.8397, 0.672, 0.6039], ["Ga", 0.8362, 0.1707, 0.6037], ["N", 0.1685, 0.6675, 0.5907], ["N", 0.3382, 0.0006, 0.5896], ["N", 0.1685, 0.1695, 0.5891], ["N", 0.336, 0.5032, 0.5888], ["N", 0.5043, 0.8352, 0.59], ["N", 0.5003, 0.3353, 0.5886], ["N", 0.6746, 0.673, 0.589], ["N", 0.8385, 0.0042, 0.5903], ["N", 0.6686, 0.1706, 0.5906], ["N", 0.8326, 0.5018, 0.5904], ["N", 0.0067, 0.8398, 0.5899], ["N", 0.0009, 0.335, 0.5894], ["Ga", 0.1666, 0.6666, 0.5484], ["Ga", 0.334, 0.9994, 0.5478], ["Ga", 0.1663, 0.167, 0.5476], ["Ga", 0.3328, 0.5002, 0.5473], ["Ga", 0.5005, 0.8336, 0.548], ["Ga", 0.5005, 0.3333, 0.5471], ["Ga", 0.6687, 0.6682, 0.5474], ["Ga", 0.8345, 0.0009, 0.5481], ["Ga", 0.6669, 0.1673, 0.5484], ["Ga", 0.8331, 0.5001, 0.5483], ["Ga", 0.0012, 0.8346, 0.5481], ["Ga", 1.0, 0.3336, 0.5479], ["N", 0.0, 0.5, 0.5339], ["N", 0.1667, 0.8333, 0.5339], ["N", 0.0, 0.0, 0.5339], ["N", 0.1667, 0.3333, 0.5339], ["N", 0.3333, 0.6667, 0.5339], ["N", 0.3333, 0.1667, 0.5339], ["N", 0.5, 0.5, 0.5339], ["N", 0.6667, 0.8333, 0.5339], ["N", 0.5, 0.0, 0.5339], ["N", 0.6667, 0.3333, 0.5339], ["N", 0.8333, 0.6667, 0.5339], ["N", 0.8333, 0.1667, 0.5339], ["Ga", 0.0, 0.5, 0.4918], ["Ga", 0.1667, 0.8333, 0.4918], ["Ga", 0.0, 0.0, 0.4918], ["Ga", 0.1667, 0.3333, 0.4918], ["Ga", 0.3333, 0.6667, 0.4918], ["Ga", 0.3333, 0.1667, 0.4918], ["Ga", 0.5, 0.5, 0.4918], ["Ga", 0.6667, 0.8333, 0.4918], ["Ga", 0.5, 0.0, 0.4918], ["Ga", 0.6667, 0.3333, 0.4918], ["Ga", 0.8333, 0.6667, 0.4918], ["Ga", 0.8333, 0.1667, 0.4918], ["N", 0.1667, 0.6667, 0.478], ["N", 0.3333, 1.0, 0.478], ["N", 0.1667, 0.1667, 0.478], ["N", 0.3333, 0.5, 0.478], ["N", 0.5, 0.8333, 0.478], ["N", 0.5, 0.3333, 0.478], ["N", 0.6667, 0.6667, 0.478], ["N", 0.8333, 1.0, 0.478], ["N", 0.6667, 0.1667, 0.478], ["N", 0.8333, 0.5, 0.478], ["N", 0.0, 0.8333, 0.478], ["N", 1.0, 0.3333, 0.478], ["Ga", 0.1667, 0.6667, 0.4359], ["Ga", 0.3333, 1.0, 0.4359], ["Ga", 0.1667, 0.1667, 0.4359], ["Ga", 0.3333, 0.5, 0.4359], ["Ga", 0.5, 0.8333, 0.4359], ["Ga", 0.5, 0.3333, 0.4359], ["Ga", 0.6667, 0.6667, 0.4359], ["Ga", 0.8333, 1.0, 0.4359], ["Ga", 0.6667, 0.1667, 0.4359], ["Ga", 0.8333, 0.5, 0.4359], ["Ga", 0.0, 0.8333, 0.4359], ["Ga", 1.0, 0.3333, 0.4359], ["N", 0.0, 0.5, 0.4222], ["N", 0.1667, 0.8333, 0.4222], ["N", 0.0, 0.0, 0.4222], ["N", 0.1667, 0.3333, 0.4222], ["N", 0.3333, 0.6667, 0.4222], ["N", 0.3333, 0.1667, 0.4222], ["N", 0.5, 0.5, 0.4222], ["N", 0.6667, 0.8333, 0.4222], ["N", 0.5, 0.0, 0.4222], ["N", 0.6667, 0.3333, 0.4222], ["N", 0.8333, 0.6667, 0.4222], ["N", 0.8333, 0.1667, 0.4222], ["Ga", 0.0, 0.5, 0.3801], ["Ga", 0.1667, 0.8333, 0.3801], ["Ga", 0.0, 0.0, 0.3801], ["Ga", 0.1667, 0.3333, 0.3801], ["Ga", 0.3333, 0.6667, 0.3801], ["Ga", 0.3333, 0.1667, 0.3801], ["Ga", 0.5, 0.5, 0.3801], ["Ga", 0.6667, 0.8333, 0.3801], ["Ga", 0.5, 0.0, 0.3801], ["Ga", 0.6667, 0.3333, 0.3801], ["Ga", 0.8333, 0.6667, 0.3801], ["Ga", 0.8333, 0.1667, 0.3801], ["N", 0.1667, 0.6667, 0.3663], ["N", 0.3333, 1.0, 0.3663], ["N", 0.1667, 0.1667, 0.3663], ["N", 0.3333, 0.5, 0.3663], ["N", 0.5, 0.8333, 0.3663], ["N", 0.5, 0.3333, 0.3663], ["N", 0.6667, 0.6667, 0.3663], ["N", 0.8333, 1.0, 0.3663], ["N", 0.6667, 0.1667, 0.3663], ["N", 0.8333, 0.5, 0.3663], ["N", 0.0, 0.8333, 0.3663], ["N", 1.0, 0.3333, 0.3663], ["H", 0.3333, 1.0, 0.3444], ["H", 0.1667, 0.1667, 0.3444], ["H", 0.3333, 0.5, 0.3444], ["H", 0.5, 0.8333, 0.3444], ["H", 0.6667, 0.6667, 0.3444], ["H", 0.6667, 0.1667, 0.3444], ["H", 0.8333, 0.5, 0.3444], ["H", 0.0, 0.8333, 0.3444], ["H", 1.0, 0.3333, 0.3444], ["Ga", 0.9948, 0.4983, 0.9991], ["Ga", 0.1615, 0.8291, 0.9993], ["Ga", 0.0011, 0.998, 0.9996], ["Ga", 0.1641, 0.3366, 0.9984], ["Ga", 0.3291, 0.6606, 0.0017], ["Ga", 0.3339, 0.1659, 0.0006], ["Ga", 0.4963, 0.4976, 0.0026], ["Ga", 0.6627, 0.829, 0.9998], ["Ga", 0.4975, 0.9937, 0.0004], ["Ga", 0.6659, 0.3306, 0.0018], ["Ga", 0.8295, 0.667, 0.0014], ["Ga", 0.8285, 0.1602, 0.9998], ["N", 0.1614, 0.663, 0.0134], ["N", 0.33, 0.9955, 0.0133], ["N", 0.1656, 0.1681, 0.0126], ["N", 0.3289, 0.4963, 0.0153], ["N", 0.4975, 0.8284, 0.0142], ["N", 0.4995, 0.3306, 0.0147], ["N", 0.6639, 0.6663, 0.0148], ["N", 0.8323, 0.9962, 0.0128], ["N", 0.6642, 0.1604, 0.0144], ["N", 0.8319, 0.5004, 0.014], ["N", 0.9982, 0.8326, 0.0142], ["N", 0.9939, 0.3307, 0.0127], ["Ga", 0.1656, 0.6663, 0.0556], ["Ga", 0.3328, 0.9992, 0.0555], ["Ga", 0.1666, 0.1675, 0.0552], ["Ga", 0.3323, 0.4993, 0.0564], ["Ga", 0.5001, 0.8329, 0.056], ["Ga", 0.4999, 0.3328, 0.0563], ["Ga", 0.6665, 0.6672, 0.0563], ["Ga", 0.8333, 0.9995, 0.0555], ["Ga", 0.6665, 0.1655, 0.056], ["Ga", 0.8337, 0.5003, 0.056], ["Ga", 0.0001, 0.8336, 0.0559], ["Ga", 0.9995, 0.3332, 0.0552], ["N", 0.0, 0.5, 0.0696], ["N", 0.1667, 0.8333, 0.0696], ["N", 0.0, 0.0, 0.0696], ["N", 0.1667, 0.3333, 0.0696], ["N", 0.3333, 0.6667, 0.0696], ["N", 0.3333, 0.1667, 0.0696], ["N", 0.5, 0.5, 0.0696], ["N", 0.6667, 0.8333, 0.0696], ["N", 0.5, 0.0, 0.0696], ["N", 0.6667, 0.3333, 0.0696], ["N", 0.8333, 0.6667, 0.0696], ["N", 0.8333, 0.1667, 0.0696], ["Ga", 0.0, 0.5, 0.1117], ["Ga", 0.1667, 0.8333, 0.1117], ["Ga", 0.0, 0.0, 0.1117], ["Ga", 0.1667, 0.3333, 0.1117], ["Ga", 0.3333, 0.6667, 0.1117], ["Ga", 0.3333, 0.1667, 0.1117], ["Ga", 0.5, 0.5, 0.1117], ["Ga", 0.6667, 0.8333, 0.1117], ["Ga", 0.5, 0.0, 0.1117], ["Ga", 0.6667, 0.3333, 0.1117], ["Ga", 0.8333, 0.6667, 0.1117], ["Ga", 0.8333, 0.1667, 0.1117], ["N", 0.1667, 0.6667, 0.1255], ["N", 0.3333, 1.0, 0.1255], ["N", 0.1667, 0.1667, 0.1255], ["N", 0.3333, 0.5, 0.1255], ["N", 0.5, 0.8333, 0.1255], ["N", 0.5, 0.3333, 0.1255], ["N", 0.6667, 0.6667, 0.1255], ["N", 0.8333, 1.0, 0.1255], ["N", 0.6667, 0.1667, 0.1255], ["N", 0.8333, 0.5, 0.1255], ["N", 0.0, 0.8333, 0.1255], ["N", 1.0, 0.3333, 0.1255], ["Ga", 0.1667, 0.6667, 0.1676], ["Ga", 0.3333, 1.0, 0.1676], ["Ga", 0.1667, 0.1667, 0.1676], ["Ga", 0.3333, 0.5, 0.1676], ["Ga", 0.5, 0.8333, 0.1676], ["Ga", 0.5, 0.3333, 0.1676], ["Ga", 0.6667, 0.6667, 0.1676], ["Ga", 0.8333, 1.0, 0.1676], ["Ga", 0.6667, 0.1667, 0.1676], ["Ga", 0.8333, 0.5, 0.1676], ["Ga", 0.0, 0.8333, 0.1676], ["Ga", 1.0, 0.3333, 0.1676], ["N", 0.0, 0.5, 0.1814], ["N", 0.1667, 0.8333, 0.1814], ["N", 0.0, 0.0, 0.1814], ["N", 0.1667, 0.3333, 0.1814], ["N", 0.3333, 0.6667, 0.1814], ["N", 0.3333, 0.1667, 0.1814], ["N", 0.5, 0.5, 0.1814], ["N", 0.6667, 0.8333, 0.1814], ["N", 0.5, 0.0, 0.1814], ["N", 0.6667, 0.3333, 0.1814], ["N", 0.8333, 0.6667, 0.1814], ["N", 0.8333, 0.1667, 0.1814], ["Ga", 0.0, 0.5, 0.2235], ["Ga", 0.1667, 0.8333, 0.2235], ["Ga", 0.0, 0.0, 0.2235], ["Ga", 0.1667, 0.3333, 0.2235], ["Ga", 0.3333, 0.6667, 0.2235], ["Ga", 0.3333, 0.1667, 0.2235], ["Ga", 0.5, 0.5, 0.2235], ["Ga", 0.6667, 0.8333, 0.2235], ["Ga", 0.5, 0.0, 0.2235], ["Ga", 0.6667, 0.3333, 0.2235], ["Ga", 0.8333, 0.6667, 0.2235], ["Ga", 0.8333, 0.1667, 0.2235], ["N", 0.1667, 0.6667, 0.2372], ["N", 0.3333, 1.0, 0.2372], ["N", 0.1667, 0.1667, 0.2372], ["N", 0.3333, 0.5, 0.2372], ["N", 0.5, 0.8333, 0.2372], ["N", 0.5, 0.3333, 0.2372], ["N", 0.6667, 0.6667, 0.2372], ["N", 0.8333, 1.0, 0.2372], ["N", 0.6667, 0.1667, 0.2372], ["N", 0.8333, 0.5, 0.2372], ["N", 0.0, 0.8333, 0.2372], ["N", 1.0, 0.3333, 0.2372], ["H", 0.3333, 1.0, 0.2592], ["H", 0.1667, 0.1667, 0.2592], ["H", 0.3333, 0.5, 0.2592], ["H", 0.5, 0.8333, 0.2592], ["H", 0.6667, 0.6667, 0.2592], ["H", 0.6667, 0.1667, 0.2592], ["H", 0.8333, 0.5, 0.2592], ["H", 0.0, 0.8333, 0.2592], ["H", 1.0, 0.3333, 0.2592], ["O", 0.1236, 0.4197, 0.8552], ["Zr", 0.8205, 0.299, 0.9368], ["Zr", 0.6787, 0.0302, 0.6723], ["O", 0.8797, 0.6868, 0.7423], ["Mg", 0.3278, 0.3414, 0.94], ["O", 0.1875, 0.17, 0.916], ["O", 0.5189, 0.4262, 0.8564], ["O", 0.9944, 0.9688, 0.7532], ["O", 0.5131, 0.833, 0.6882], ["O", 0.5489, 0.3458, 0.7028], ["O", 0.7772, 0.804, 0.9091], ["O", 0.2581, 0.4326, 0.9069], ["O", 0.3079, 0.7154, 0.9099], ["Mg", 0.4263, 0.504, 0.8826], ["Mg", 0.2054, 0.7991, 0.8902], ["Zr", 0.7598, 0.3739, 0.8212], ["Zr", 0.8624, 0.8473, 0.6687], ["O", 0.5446, 0.5316, 0.7412], ["Zr", 0.6409, 0.815, 0.8767], ["Zr", 0.2573, 0.8374, 0.8077], ["O", 0.5434, 0.2846, 0.8058], ["Zr", 0.8463, 0.9751, 0.9346], ["O", 0.173, 0.6608, 0.6864], ["O", 0.6582, 0.8277, 0.9589], ["O", 0.2962, 0.205, 0.6949], ["O", 0.9554, 0.4843, 0.8087], ["O", 0.7704, 0.5386, 0.9129], ["Mg", 0.5517, 0.1219, 0.7879], ["O", 0.1072, 0.759, 0.7753], ["O", 0.7099, 0.4213, 0.753], ["Mg", 0.1454, 0.3043, 0.8251], ["Mg", 0.5029, 0.1486, 0.9439], ["Mg", 0.3376, 0.5359, 0.7828], ["O", 0.8312, 0.1659, 0.6439], ["O", 0.8738, 0.708, 0.6427], ["O", 0.6759, 0.3067, 0.9632], ["O", 0.1755, 0.37, 0.9598], ["O", 0.2241, 0.7735, 0.849], ["O", 0.5909, 0.9363, 0.9], ["Zr", 0.1, 0.2483, 0.8892], ["Zr", 0.4216, 0.1386, 0.7235], ["Mg", 0.0112, 0.191, 0.6633], ["O", 0.8166, 0.6697, 0.9618], ["O", 0.1303, 0.8208, 0.9599], ["O", 0.464, 0.6684, 0.8584], ["Zr", 0.0674, 0.8595, 0.7357], ["Zr", 0.3526, 0.3826, 0.7237], ["Mg", 0.0063, 0.6593, 0.6662], ["O", 0.9079, 0.0834, 0.8993], ["O", 0.8434, 0.5195, 0.6904], ["O", 0.7386, 0.1991, 0.8054], ["O", 0.7078, 0.1931, 0.6941], ["Zr", 0.0554, 0.3531, 0.7333], ["O", 0.4918, 0.1808, 0.8627], ["O", 0.5121, 0.9851, 0.6439], ["O", 0.5359, 0.6233, 0.7938], ["Zr", 0.5705, 0.8172, 0.8038], ["Zr", 0.719, 0.5424, 0.7161], ["O", 0.3218, 0.6608, 0.9622], ["O", 0.4994, 0.4114, 0.9133], ["Zr", 0.5188, 0.6686, 0.6679], ["O", 0.4632, 0.9357, 0.8028], ["O", 0.7557, 0.5419, 0.8012], ["O", 0.2518, 0.0149, 0.7501], ["O", 0.3967, 0.2727, 0.7556], ["Zr", 0.962, 0.6726, 0.9318], ["O", 0.5196, 0.5178, 0.6394], ["Mg", 0.8327, 0.9897, 0.7375], ["Zr", 0.5654, 0.4579, 0.78], ["Zr", 0.618, 0.3716, 0.8851], ["Mg", 0.7515, 0.2652, 0.7353], ["O", 0.3326, 0.9799, 0.6949], ["O", 0.6361, 0.3346, 0.644], ["O", 0.9857, 0.3485, 0.9094], ["O", 0.8324, 0.9967, 0.693], ["O", 0.7079, 0.9263, 0.7747], ["O", 0.9863, 0.4917, 0.6436], ["Zr", 0.4617, 0.3364, 0.6626], ["Zr", 0.1901, 0.0052, 0.9328], ["O", 0.5195, 0.6662, 0.9129], ["Zr", 0.6398, 0.604, 0.9343], ["O", 0.1849, 0.845, 0.6441], ["O", 0.4919, 0.4957, 0.9639], ["O", 0.0291, 0.8636, 0.6927], ["O", 0.956, 0.454, 0.7453], ["Mg", 0.8462, 0.1208, 0.7885], ["O", 0.0462, 0.3389, 0.6922], ["O", 0.0156, 0.0206, 0.6453], ["O", 0.3327, 0.1668, 0.6406], ["O", 0.7966, 0.4047, 0.8637], ["O", 0.2054, 0.2228, 0.8562], ["O", 0.6468, 0.2209, 0.9112], ["O", 0.2683, 0.044, 0.8114], ["O", 0.2637, 0.4895, 0.7445], ["Mg", 0.5173, 0.0568, 0.8874], ["O", 0.3144, 0.672, 0.8048], ["O", 0.6874, 0.837, 0.6437], ["O", 0.6959, 0.8997, 0.8383], ["O", 0.3442, 0.1651, 0.9606], ["O", 0.3484, 0.6647, 0.6439], ["O", 0.3509, 1.0, 0.9125], ["O", 0.0602, 0.8444, 0.9072], ["Mg", 0.2762, 0.6228, 0.8457], ["O", 0.1527, 0.2319, 0.7394], ["Zr", 0.1807, 0.1403, 0.7732], ["Mg", 0.9866, 0.4595, 0.8736], ["Mg", 0.1989, 0.0225, 0.668], ["Zr", 0.9195, 0.5687, 0.7726], ["O", 0.4974, 0.9802, 0.9607], ["Mg", 0.1538, 0.4932, 0.6635], ["Zr", 0.3758, 0.2271, 0.8345], ["O", 0.981, 0.4964, 0.9575], ["O", 0.0552, 0.6021, 0.9043], ["O", 0.0377, 0.1669, 0.7973], ["O", 0.1639, 0.3424, 0.642], ["O", 0.6922, 0.688, 0.6909], ["O", 0.8269, 0.1451, 0.9583], ["Mg", 0.8048, 0.3569, 0.6659], ["Zr", 0.1734, 0.5252, 0.9309], ["O", 0.32, 0.3453, 0.8026], ["Zr", 0.472, 0.8117, 0.9358], ["Zr", 0.3315, 0.8274, 0.6708], ["O", 0.3953, 0.4833, 0.6861], ["O", 0.0038, 0.9934, 0.9589], ["O", 0.5605, 0.1261, 0.747], ["O", 0.8735, 0.1812, 0.7471]]}, "definitions": "The barrier for holes is the channel's valence edge less the insulator's, and that for electrons is the insulator's conduction edge less the channel's. By our own rule, the glass's valence edge passes over one filled level for every 20 anions, which in oxides usually puts it 0.2 to 0.7 eV under the highest, and with nitrogen can put it further. Its conduction edge passes over up to as many empty levels that are spread over fewer than ten atoms.", "run_times": ["r²SCAN and HSE06 on the channel's crystal (4 atoms): 11 s on 16 vCPUs (Intel Xeon).", "melt, quench and vibrations of the glass with PET-MAD, 6 runs (104 atoms): 2,075 to 2,590 s each on 4 vCPUs (AMD EPYC).", "r²SCAN relaxation of the glass in the DFT code, 6 runs (104 atoms): 105 to 315 s each on 16 vCPUs (AMD EPYC, Intel Xeon).", "levels of the glass in the DFT code, once with HSE06 and twice with dielectric-dependent PBE0, 6 runs (104 atoms): 206 to 474 s each on 16 vCPUs (AMD EPYC, Intel Xeon).", "melt and quench of the insulator on the channel with PET-MAD, 10 runs (294 atoms): 621 to 2,118 s each on 16 vCPUs (AMD EPYC, Intel Xeon).", "r²SCAN relaxation of the stack in the DFT code, 10 runs (384 atoms): 362 to 664 s each on 16 vCPUs (AMD EPYC, Intel Xeon)."]}